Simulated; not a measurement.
{"formula": "KEuSiS4", "space_group": "P2_1", "property": "the band gap in LAK, TASK, mTASK or HLE17, semilocal stand-ins for a hybrid", "method": {"name": "a meta-GGA made for gaps, starting from the crystal as relaxed in r²SCAN", "program": "VASP 6.6.1", "settings": {"functional": "mTASK"}, "run_in": "mTASK", "in_general": "Each meta-GGA is self-consistent on the ground state's structure and magnetic order, without spin–orbit coupling. In our tests against measured gaps, mean errors for s–p semiconductors and wide-gap insulators were: TASK +0.1 and −0.5 eV, mTASK +0.4 and +0.5, LAK −0.2 and −2.4, HLE17 −0.3 and −1.7, and r²SCAN −0.6 and −2.5. All were low for oxides with empty d shells, and TASK averaged −0.7 in oxides and fluorides. VASP gives the levels, and our own scripts find the band edges. Any check in GPAW calls Libxc through a wrapper of our own for LAK and HLE17, and makes some of its PAW files afresh.", "caveats": ["In an insulator, potentials of this kind put the f levels of Eu too near the Fermi level. So a real gap that involves them usually comes out too small, and is often missing where the shell holds electrons.", "The ground state's runs didn't search the filling of the open d or f shell, so a state of lower energy, perhaps with a gap, may have been missed."]}, "notes": ["In an insulator, potentials of this kind put the f levels of Eu too near the Fermi level. So a real gap that involves them usually comes out too small, and is often missing where the shell holds electrons."], "values": {"band_gap_in_mTASK_in_eV": 0, "excess_of_the_least_direct_gap_over_the_band_gap_in_mTASK_in_eV": null}, "structure": {"cell": {"a": 6.569, "b": 6.721, "c": 8.583, "beta": 107.27}, "sites": [["K", "2a", 0.2308, 0, 0.4341], ["Eu", "2a", 0.2665, 0.0304, 0.9449], ["Si", "2a", 0.2822, 0.482, 0.1807], ["S", "2a", 0.0856, 0.4328, 0.9378], ["S", "2a", 0.0894, 0.4787, 0.3373], ["S", "2a", 0.4833, 0.7539, 0.772], ["S", "2a", 0.4654, 0.7469, 0.2064]], "relaxed_in": "r²SCAN", "starting_structure": "a measured one from the Crystallography Open Database"}, "notes_on_the_results": {"notes": ["Band gap in mTASK, by VASP, on the structure and in the magnetic order that r²SCAN gave: none, as the valence and conduction bands overlap, by at least 0.04 eV. It is a half-metal, with a gap of 5.53 eV in the minority spin. It keeps the ground state's symmetry and order of moments, so a gapped state with the orbitals or the charges ordered otherwise would be missed.", "Band gap in r²SCAN itself, by our DFT code in the ground state: 0.06 eV, indirect, from Γ to a point near k = (0, 0.29, 0.5). Here k is in the reciprocal axes of the conventional cell.", "Moments within atomic spheres in mTASK: Eu 6.46 μB (r²SCAN has 6.35)."]}, "run_times": {"this_calculation": ["VASP, mTASK ground state and band-edge search, including its r²SCAN start (14 atoms, 72 k-points, spin-polarised): 97 min on 16 vCPUs (AMD EPYC)."]}}